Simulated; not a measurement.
{"formula": "Rb3Pm2HoSe6", "space_group": "C2/m", "property": "effective masses", "method": {"name": "r²SCAN+rVV10 without spin–orbit coupling or phonons, as the bare bands' conductivity masses, averaged over each edge's carriers at 300 K", "program": "Our DFT code and BoltzTraP2 26.3.1", "known_error": "We have no test with 4f electrons in the core, and in our tests against HSE06 with spin–orbit coupling, r²SCAN's mean masses were 8% off for the electrons of 12 semiconductors and 13% off for the holes of nine, which were mostly too light."}, "notes": ["A carrier's mass is the harmonic mean over directions.", "The distance to the next band is the least at one k-point, among the states within 0.1 eV of the edge.", "Real 4f levels, which are left out, can lie within the gap, and then take the place of a band edge.", "Coordinates of k are in the reciprocal axes of the conventional cell.", "The remaining notes are on the crystal's structure and ground state.", "Pm and Ho are calculated as trivalent, with their 4f electrons held in the core, so those moments and levels are left out. Their PAW files are pslibrary's, regenerated with an added f projector that was set by agreement with VASP.", "The gap in r²SCAN+rVV10 is usually too narrow, but the 4f levels that are left out, above all Pr's and Tb's, can really lie inside a wide gap, and make the real one narrower still."], "structure": {"cell": {"a": 7.378, "b": 12.78, "c": 8.278, "beta": 107.29}, "sites": [["Rb", "2a", 0, 0, 0], ["Rb", "4g", 0, 0.3315, 0], ["Pm", "4h", 0, 0.1665, 0.5], ["Ho", "2d", 0, 0.5, 0.5], ["Se", "4i", 0.2414, 0, 0.7008], ["Se", "8j", 0.2294, 0.3372, 0.7001]], "relaxed_in": "r²SCAN+rVV10", "starting_structure": "a calculated one from the Alexandria database"}, "values": {"electron_mass_mₑ": 0.53, "electron_masses_by_direction_mₑ": {"along b": 0.47, "along a": 0.47, "normal to the ab plane": 0.7}, "electron_density_of_states_mass_mₑ": 1.3, "effective_density_of_conduction_states_at_300_K_per_cm3": 3.8e+19, "conduction_bottom_at": "zone-boundary point k = (0, 1, 0)", "distance_to_the_next_conduction_band_eV": 0.31, "hole_mass_mₑ": 0.74, "hole_masses_by_direction_mₑ": {"along a": 0.53, "along b": 0.54, "normal to the ab plane": 3.3}, "hole_density_of_states_mass_mₑ": 1.4, "effective_density_of_valence_states_at_300_K_per_cm3": 4.3e+19, "valence_top_at": "Γ", "distance_to_the_next_valence_band_eV": 0.0}, "ground_state": {"method": "r²SCAN+rVV10", "program": "our DFT code", "energy_above_hull_meV_per_atom": 2, "magnetic_order_without_4f_moments": "none"}, "notes_on_the_results": {"notes": ["Two bands meet at the valence top, to within 5 meV."]}, "run_times": {"this_property": ["Our DFT code, r²SCAN+rVV10 single point with band energies, 6 runs (12 atoms, 3×3×3 k-mesh): from 13 s (bands at 258 k-points) to 30 s (bands at 300 k-points) on 16 vCPUs (Intel Xeon), summing to 2.3 min.", "BoltzTraP2, band interpolation and Boltzmann transport (12 atoms, 6 bands, 692 irreducible k-points): 45 s on 4 vCPUs (AMD EPYC).", "Together these used 39 vCPU-minutes."]}}